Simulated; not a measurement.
{"formula": "NiPt3", "space_group": "Pnma", "property": "relaxed structure and formation energy", "method": {"name": "r²SCAN", "program": "dft", "known_error": "On magnetic metals in our tests, it missed measured formation enthalpies by 0.08 eV per atom and volumes by 2% on average. Its competing phases and elements may have used any of our builds. Put on one zero, their energies agreed within 0.13 meV per atom in nine of ten, but about one magnetic run in fifty ended in another state."}, "notes": ["A learned potential took the relaxation's first steps, and DFT finished it. No distortion of lower symmetry was looked for, except any that an order of spins or orbitals brings, so the crystal may be unstable against one.", "The values with spin–orbit coupling rest on a further run, with no atom moved and the spins started along c. All the others leave it out.", "The hull is built from a list of measured and predicted phases of these elements, in the same method. Most of those were relaxed by a learned potential and then loosely by DFT, which in a few left the potential's cell as it was.", "In our tests the cohesive energies of 22 transition metals missed by 0.4 eV per atom on average, and a compound carries its elements' errors in proportion.", "The states at the Fermi level are averaged over about 0.1 eV.", "A label such as Pt1 counts that element's sites, in the structure's order.", "The formation energy is relative to ferromagnetic fcc Ni and fcc Pt.", "r²SCAN can give a metal moments that are too large, or that the real one lacks, and can choose the wrong order."], "values": {"formation_energy_eV_per_atom": -0.045, "energy_above_hull_meV_per_atom": 56, "cohesive_energy_eV_per_atom": 5.47, "band_gap_eV": 0.0, "states_at_fermi_level_per_eV_per_atom": 0.95, "unenhanced_sommerfeld_coefficient_mJ_per_K2_per_mol_of_atoms": 2.24, "density_g_per_cm3": 18.49, "volume_Å3_per_atom": 14.45, "magnetic_order": "ferromagnetic", "kind_of_order_is_decided_in_this_method": true, "net_moment_μB_per_formula_unit": 1.95, "formation_energy_with_spin_orbit_eV_per_atom": -0.036, "band_gap_with_spin_orbit_eV": 0.0, "states_at_fermi_level_with_spin_orbit_per_eV_per_atom": 0.99, "dimensions_of_bonding": 3, "is_polar": false, "nearest_neighbours_Å": {"Ni–Pt": 2.62, "Pt–Pt": 2.7}, "neighbours": {"Ni": "10 Pt at 2.62 to 2.74 Å and 2 Ni at 2.79 Å [anticuboctahedron]", "Pt1": "4 Ni at 2.62 to 2.74 Å and 8 Pt at 2.70 to 2.82 Å [anticuboctahedron]", "Pt2": "9 Pt at 2.70 to 2.79 Å and 3 Ni (2 at 2.73 and 1 at 2.74 Å) [cuboctahedron]"}, "lowest_mixture_of_other_formulas": [{"formula": "Ni2Pt7", "space_group": "P-31m", "share_of_atoms": 0.75, "formation_energy_eV_per_atom": -0.093, "structure_is_from": "Alexandria"}, {"formula": "NiPt2", "space_group": "I4/mmm", "share_of_atoms": 0.25, "formation_energy_eV_per_atom": -0.125, "structure_is_from": "Alexandria"}], "energy_above_that_mixture_meV_per_atom": 56}, "structure": {"cell": {"a": 4.74, "b": 8.988, "c": 5.428}, "sites": [["Ni", "4c", 0.0926, 0.25, 0.1147], ["Pt", "4c", 0.082, 0.25, 0.6097], ["Pt", "8d", 0.2461, 0.5029, 0.8714]], "relaxed_in": "r²SCAN", "before_relaxation": {"source": "a calculated one from the Alexandria database", "space_group": "Pnma", "cell": {"a": 4.768, "b": 8.981, "c": 5.516}, "sites": [["Ni", "4c", 0.0855, 0.25, 0.1237], ["Pt", "4c", 0.0823, 0.25, 0.6144], ["Pt", "8d", 0.2445, 0.5033, 0.8717]]}}, "notes_on_the_results": {"notes": ["Another structure of this formula, one built by analogy with a form of CoPt₃, in space group R-3m, lies 53 meV per atom below the crystal. That structure has a formation energy of −0.098 eV per atom and 14.4 Å³ per atom, and is listed with 4 atoms in its primitive cell. On its own mesh of k-points, that structure's gap is zero in r²SCAN."]}, "run_times": {"relaxation_and_ground_state": ["The learned potential PET-OMat, first guess at the structure, which DFT may not use (16 atoms): 9 s on 4 vCPUs (Intel Xeon).", "r²SCAN single point, 2 runs (16 atoms): 16 s (144 k-points, light settings) and 30 s (48 k-points, spin-polarised) on 4 vCPUs (AMD EPYC).", "r²SCAN single point, 20 runs (spin-polarised): from 12 s (16 atoms, 144 k-points, light settings) to 82 s (32 atoms, 75 k-points, light settings) on 16 vCPUs (AMD EPYC), summing to 12 min.", "r²SCAN relaxation, 2 runs (spin-polarised): 56 s (16 atoms, 180 k-points, 6 steps) and 1.8 min (32 atoms, 196 k-points, 5 steps) on 16 vCPUs (AMD EPYC).", "r²SCAN single point with band energies (16 atoms, 392 k-points, bands at 195 k-points, spin-polarised): 66 s on 16 vCPUs (AMD EPYC).", "r²SCAN single point with density of states (16 atoms, 72 k-points, 576-point k-mesh for the density of states, spin-polarised): 33 s on 16 vCPUs (AMD EPYC).", "r²SCAN+SOC single point with density of states (16 atoms, 72 k-points, 576-point k-mesh for the density of states): 99 s on 16 vCPUs (AMD EPYC).", "Together these used 4.7 vCPU-hours."]}}